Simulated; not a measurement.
{"formula": "C8H14Cl2Cu2N4S2", "space_group": "P2_1/c", "property": "orbital make-up of the electronic states", "method": {"name": "r²SCAN+rVV10, with Löwdin's projections of the states", "program": "our DFT code", "known_error": "In our tests on 61 crystals, our DFT code and VASP agreed within 0.05 eV on a centre and 1 point on a share nine times in ten, but another choice of orbitals often changes a share by 10 to 60% of itself, and typically moves a centre by 0.1 eV, or by 0.3 for an early metal's d and 0.7 for a metal's p."}, "notes": ["Our DFT code projects the states on free atoms' orbitals, made orthogonal by Löwdin's method, and our own script averages over energy, so counts and shares are approximate.", "A shell's centre is the mean energy of the middle 80% of its filled states, over all its element's atoms, and its marks are the means around their 10% and 90% points. Its count includes its share of the bonds, so a formally empty shell has one too.", "Energies are from the valence-band top, and states are counted down to −12 eV. A shell may have gaps between its marks, so its centre is a mean and needn't be a level. Weight in a distant band can pull a mark far out, and the centre too.", "The shares of the highest filled and the lowest empty state are means over any states that are degenerate with them. Those within 0.3 eV can differ, since a flatter band nearby can outweigh that state.", "The rest of the states lies in shells that aren't named, such as most elements' outer s, or in no orbital, as between the atoms. Most metals' empty p shells aren't projected on, so their neighbours' counts and shares take in part of that weight.", "The remaining notes are on the crystal's structure and ground state.", "r²SCAN binds monovalent Cu in halides too weakly against divalent Cu and the metal, by 0.3 to 0.5 eV for each Cu atom in our tests against measurement. So it makes the real CuCl, CuBr and CuI unstable, and halides with less Cu too stable.", "r²SCAN+rVV10 puts Cu's and Ag's filled d levels too high, so such a compound's gap is typically 0.6 to 1.1 eV too narrow, and can close."], "caution": "Some of these results are doubtful; see the notes after them.", "structure": {"cell": {"a": 7.798, "b": 10.694, "c": 11.12, "beta": 129.25}, "sites": [["Cu", "4e", 0.1748, 0.0508, 0.1132], ["C", "4e", 0.2059, 0.506, 0.3394], ["C", "4e", 0.2402, 0.5774, 0.2413], ["C", "4e", 0.3569, 0.5863, 0.899], ["C", "4e", 0.4851, 0.6055, 0.057], ["N", "4e", 0.1844, 0.1156, 0.822], ["N", "4e", 0.3692, 0.0196, 0.3398], ["H", "4e", 0.0934, 0.634, 0.1566], ["H", "4e", 0.1761, 0.1688, 0.8947], ["H", "4e", 0.197, 0.1588, 0.7456], ["H", "4e", 0.2694, 0.5142, 0.1789], ["H", "4e", 0.2429, 0.6576, 0.818], ["H", "4e", 0.3813, 0.6407, 0.3128], ["H", "4e", 0.4722, 0.6914, 0.1025], ["S", "4e", 0.1914, 0.5846, 0.4666], ["Cl", "4e", 0.251, 0.24, 0.5947]], "relaxed_in": "r²SCAN+rVV10", "starting_structure": "a measured one from the Crystallography Open Database"}, "values": {"filled_shells": {"Cu 3d": {"electrons_per_atom": 9.7, "centre_eV": -1.24, "lower_mark_eV": -3.3, "upper_mark_eV": -0.2}, "C 2p": {"electrons_per_atom": 2.6, "centre_eV": -6.23, "lower_mark_eV": -9.2, "upper_mark_eV": -3.1}, "N 2p": {"electrons_per_atom": 3.6, "centre_eV": -6.6, "lower_mark_eV": -10.3, "upper_mark_eV": -2.7}, "H 1s": {"electrons_per_atom": 0.6, "centre_eV": -7.0, "lower_mark_eV": -10.2, "upper_mark_eV": -4.6}, "S 3p": {"electrons_per_atom": 4.4, "centre_eV": -3.35, "lower_mark_eV": -6.9, "upper_mark_eV": -0.5}, "Cl 3p": {"electrons_per_atom": 5.7, "centre_eV": -2.86, "lower_mark_eV": -4.0, "upper_mark_eV": -1.4}}, "shares_within_0.3_eV_of_the_valence_band_top_percent": {"Cu 3d": 62, "S 3p": 18, "N 2p": 7, "Cl 3p": 5, "C 2p": 4, "H 1s": 1, "the rest": 4}, "shares_within_0.3_eV_of_the_conduction_band_bottom_percent": {"N 2p": 51, "C 2p": 37, "Cu 3d": 6, "S 3p": 2, "Cl 3p": 1, "the rest": 4}, "shares_of_the_highest_filled_state_percent": {"Cu 3d": 57, "S 3p": 29, "N 2p": 4, "C 2p": 3, "Cl 3p": 3, "H 1s": 1, "the rest": 3}, "shares_of_the_lowest_empty_state_percent": {"N 2p": 52, "C 2p": 38, "Cu 3d": 4, "Cl 3p": 1, "S 3p": 1, "the rest": 4}}, "ground_state": {"method": "r²SCAN+rVV10", "program": "our DFT code", "energy_above_hull_meV_per_atom": 187, "magnetic_order": "none"}, "notes_on_the_results": {"notes": ["What a shell has below the lowest energy that is counted, as in the 2s bands of N, O and F, is left out, so its count can be short. That limit may run through a band here, so the marks and centres of N 2p and H 1s may depend on it."]}, "run_times": {"this_property": ["Our DFT code, r²SCAN+rVV10 single point with density of states (64 atoms, 36 k-points, 294-point k-mesh for the density of states): 2.2 min on 16 vCPUs (AMD EPYC)."]}}